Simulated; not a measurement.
{"formula": "NaTc12Br25", "space_group": "P-1", "property": "magnetic ground state among collinear orders", "method": {"name": "r²SCAN+rVV10", "program": "dft", "known_error": "On insulators without a U in our tests, it told rightly whether a magnet has a net moment or is an antiferromagnet in 124 of 135, missed measured ordered moments by 0.4 μB on average, and gave an order to 9 of 22 that really have none. Its competing phases and elements may have used any of our builds. Put on one zero, their energies agreed within 0.13 meV per atom in nine of ten, but about one magnetic run in fifty ended in another state."}, "notes": ["The gap of a halide in r²SCAN+rVV10 is typically 25 to 35% too narrow, by our tests."], "values": {"magnetic_order": "none", "kind_of_order_is_decided_in_this_method": true, "net_moment_μB_per_formula_unit": 0.0}, "structure": {"cell": {"a": 9.514, "b": 10.536, "c": 11.236, "alpha": 83.9, "beta": 74.32, "gamma": 87}, "sites": [["Na", "1a", 0, 0, 0], ["Tc", "2i", 0.2513, 0.1178, 0.2799], ["Tc", "2i", 0.2654, 0.2984, 0.428], ["Tc", "2i", 0.3257, 0.2524, 0.1206], ["Tc", "2i", 0.3426, 0.4312, 0.266], ["Tc", "2i", 0.4304, 0.7268, 0.8091], ["Tc", "2i", 0.4925, 0.1412, 0.3532], ["Br", "1e", 0.5, 0.5, 0], ["Br", "2i", 0.0311, 0.2179, 0.412], ["Br", "2i", 0.0927, 0.957, 0.2332], ["Br", "2i", 0.1281, 0.4154, 0.6036], ["Br", "2i", 0.1391, 0.4287, 0.1645], ["Br", "2i", 0.1578, 0.7444, 0.8848], ["Br", "2i", 0.23, 0.2066, 0.9405], ["Br", "2i", 0.2685, 0.6525, 0.3149], ["Br", "2i", 0.2901, 0.9744, 0.5916], ["Br", "2i", 0.4056, 0.5261, 0.7206], ["Br", "2i", 0.435, 0.8447, 0.9862], ["Br", "2i", 0.4463, 0.9505, 0.26], ["Br", "2i", 0.4714, 0.2788, 0.524]], "relaxed_in": "r²SCAN+rVV10", "starting_structure": "a measured one from the Crystallography Open Database"}, "ground_state": {"method": "r²SCAN+rVV10", "program": "dft", "energy_above_hull_meV_per_atom": 0}, "notes_on_the_results": {"notes": ["No lower state came from starting with parallel or opposed spins."]}}